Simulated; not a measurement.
{"formula": "Sr3Ga2N4", "space_group": "Pnna", "property": "phonon spectrum", "method": {"name": "harmonic phonons by finite displacements in r²SCAN", "program": "The DFT code for the forces and phonopy 4.13 for the interpolation, with our own scripts for the force constants and sums", "known_error": "In our tests of r²SCAN on insulators without moments, the highest optical frequency at Γ, without any longitudinal shift, was typically 1.3% from the measured one (91 crystals) and the entropy at 298 K 1.2% (62), with nine in ten within about 6 and 4%, but one soft polar mode was 30% too low."}, "notes": ["The force constants are from frozen waves at 8 distinct wavevectors, on a superlattice that is at least 11 Å across.", "The LO–TO splitting is from Born charges and ε∞ found by perturbation theory with r²SCAN.", "The optical frequencies at Γ are without the shift of the longitudinal modes.", "The sums over the modes are given whether or not the crystal survives to each temperature, and leave out anharmonicity and thermal expansion.", "An instability between the calculated wavevectors could be missed, as could a weak one to a uniform strain.", "The Debye temperature is that of a Debye spectrum with the same mean frequency, and can lie far from the usual one, which rests on the sound waves.", "The dispersion's lines are in the reciprocal axes of the conventional cell, and run from Γ up to the wave that doubles the primitive cell. A point with * is interpolated, which is least sure for the lowest branches, and can make a real mode imaginary. At ζ = 0 the longitudinal modes have their shift for that direction. Only the lowest and the highest modes are listed, and … stands for the rest.", "Wavevectors q are in the reciprocal axes of the conventional cell.", "The remaining notes are on the crystal's structure and ground state.", "The gap in r²SCAN is typically 20 to 30% too narrow, by our tests."], "caution": "The crystal's structure or ground state is in some doubt; see the notes after the results.", "structure": {"cell": {"a": 5.943, "b": 10.257, "c": 9.535}, "sites": [["Sr", "4c", 0.25, 0, 0.0959], ["Sr", "8e", 0.1093, 0.1545, 0.4126], ["Ga", "4c", 0.25, 0, 0.7704], ["Ga", "4d", 0.6612, 0.25, 0.25], ["N", "8e", 0.0079, 0.0955, 0.6684], ["N", "8e", 0.1254, 0.6469, 0.6245]], "relaxed_in": "r²SCAN", "starting_structure": "a measured one from the Crystallography Open Database"}, "values": {"has_imaginary_modes": false, "highest_frequency_cm-1": 647, "optical_frequencies_at_gamma_cm-1": [35, 40, 55, 69, 75, 82, 86, 88, 90, 91, 94, 100, 100, 102, 104, 112, 113, 115, 120, 123, 123, 127, 136, 138, 139, 142, 148, 150, 151, 154, 156, 159, 160, 160, 161, 163, 166, 171, 174, 176, 180, 185, 188, 192, 198, 198, 205, 208, 209, 210, 212, 215, 235, 236, 237, 246, 248, 261, 264, 285, 294, 298, 305, 309, 310, 331, 334, 338, 342, 345, 347, 349, 378, 398, 404, 422, 432, 440, 443, 451, 454, 455, 472, 475, 494, 496, 499, 510, 520, 528, 532, 545, 552, 555, 556, 565, 584, 591, 592, 596, 614, 630, 632, 635, 640], "highest_longitudinal_frequency_at_gamma_cm-1": 647, "frequencies_at_zone_boundary_cm-1": {"q = (0, 0, 1/2)": [35, 35, 51, 51, 58, 58, 75, 75, 79, 79, 81, 81, 89, 89, 102, 102, 107, 107, 111, 111, 113, 113, 121, 121, 125, 125, 135, 135, 136, 136, 147, 147, 158, 158, 159, 159, 165, 165, 174, 174, 180, 180, 184, 184, 185, 185, 200, 200, 202, 202, 210, 210, 211, 211, 221, 221, 238, 238, 248, 248, 279, 279, 283, 283, 304, 304, 306, 306, 334, 334, 343, 343, 345, 345, 375, 375, 401, 401, 437, 437, 446, 446, 449, 449, 460, 460, 492, 492, 500, 500, 520, 520, 535, 535, 549, 549, 567, 567, 588, 588, 595, 595, 601, 601, 631, 631, 637, 637], "q = (0, 1/2, 0)": [35, 35, 41, 41, 67, 67, 76, 76, 82, 82, 84, 84, 98, 98, 103, 103, 110, 110, 117, 117, 117, 117, 122, 122, 130, 130, 141, 141, 146, 146, 146, 146, 153, 153, 159, 159, 160, 160, 162, 162, 169, 169, 181, 181, 182, 182, 188, 188, 196, 196, 198, 198, 213, 213, 218, 218, 230, 230, 260, 260, 283, 283, 298, 298, 301, 301, 315, 315, 329, 329, 330, 330, 338, 338, 359, 359, 418, 418, 425, 425, 443, 443, 468, 468, 470, 470, 494, 494, 503, 503, 528, 528, 538, 538, 550, 550, 560, 560, 571, 571, 588, 588, 628, 628, 630, 630, 644, 644], "q = (1/2, 0, 0)": [53, 53, 68, 68, 69, 69, 73, 73, 78, 78, 85, 85, 101, 101, 104, 104, 112, 112, 116, 116, 116, 116, 130, 130, 131, 131, 135, 135, 139, 139, 140, 140, 149, 149, 153, 153, 159, 159, 167, 167, 169, 169, 171, 171, 182, 182, 188, 188, 200, 200, 210, 210, 211, 211, 224, 224, 238, 238, 255, 255, 264, 264, 276, 276, 292, 292, 312, 312, 328, 328, 337, 337, 356, 356, 361, 361, 410, 410, 430, 430, 443, 443, 465, 465, 475, 475, 489, 489, 500, 500, 512, 512, 525, 525, 526, 526, 564, 564, 582, 582, 599, 599, 615, 615, 632, 632, 637, 637], "q = (0, 1/2, 1/2)": [56, 56, 61, 61, 69, 69, 70, 70, 77, 77, 83, 83, 95, 95, 101, 101, 103, 103, 108, 108, 120, 120, 125, 125, 127, 127, 135, 135, 140, 140, 145, 145, 151, 151, 158, 158, 162, 162, 167, 167, 175, 175, 179, 179, 186, 186, 190, 190, 200, 200, 201, 201, 214, 214, 214, 214, 230, 230, 264, 264, 288, 288, 298, 298, 301, 301, 321, 321, 322, 322, 335, 335, 344, 344, 351, 351, 412, 412, 431, 431, 446, 446, 457, 457, 475, 475, 492, 492, 498, 498, 523, 523, 544, 544, 550, 550, 567, 567, 567, 567, 589, 589, 624, 624, 631, 631, 634, 634], "q = (1/2, 0, 1/2)": [61, 61, 64, 64, 73, 73, 78, 78, 82, 82, 91, 91, 92, 92, 103, 103, 105, 105, 111, 111, 119, 119, 119, 119, 131, 131, 136, 136, 136, 136, 142, 142, 152, 152, 158, 158, 159, 159, 162, 162, 175, 175, 178, 178, 178, 178, 192, 192, 196, 196, 200, 200, 220, 220, 225, 225, 234, 234, 255, 255, 263, 263, 285, 285, 291, 291, 313, 313, 331, 331, 338, 338, 350, 350, 360, 360, 416, 416, 420, 420, 437, 437, 470, 470, 478, 478, 482, 482, 506, 506, 506, 506, 524, 524, 529, 529, 564, 564, 582, 582, 599, 599, 616, 616, 632, 632, 637, 637], "q = (1/2, 1/2, 0)": [67, 67, 67, 67, 72, 72, 72, 72, 89, 89, 89, 89, 102, 102, 102, 102, 111, 111, 111, 111, 127, 127, 127, 127, 130, 130, 130, 130, 140, 140, 140, 140, 153, 153, 153, 153, 164, 164, 164, 164, 167, 167, 167, 167, 183, 183, 183, 183, 202, 202, 202, 202, 213, 213, 213, 213, 237, 237, 237, 237, 290, 290, 290, 290, 306, 306, 306, 306, 334, 334, 334, 334, 344, 344, 344, 344, 425, 425, 425, 425, 454, 454, 454, 454, 476, 476, 476, 476, 511, 511, 511, 511, 526, 526, 526, 526, 581, 581, 581, 581, 598, 598, 598, 598, 637, 637, 637, 637], "q = (1/2, 1/2, 1/2)": [68, 68, 70, 70, 71, 71, 79, 79, 90, 90, 93, 93, 100, 100, 100, 100, 105, 105, 110, 110, 114, 114, 120, 120, 128, 128, 135, 135, 142, 142, 143, 143, 149, 149, 157, 157, 160, 160, 161, 161, 168, 168, 175, 175, 188, 188, 193, 193, 198, 198, 202, 202, 205, 205, 212, 212, 231, 231, 244, 244, 289, 289, 300, 300, 305, 305, 307, 307, 334, 334, 335, 335, 341, 341, 342, 342, 411, 411, 434, 434, 453, 453, 458, 458, 477, 477, 478, 478, 493, 493, 514, 514, 529, 529, 530, 530, 578, 578, 585, 585, 596, 596, 598, 598, 634, 634, 639, 639]}, "dispersion_cm-1": {"(ζ, 0, 0)": {"ζ = 0": [0, 0, 0, 35, 40, 55, 69, 75, 82, 86, 88, 90, 91, 94, 100, 100, 102, 106, "…", 621, 629, 632, 635, 640], "ζ = 1/4*": [34, 41, 48, 58, 61, 66, 76, 78, 80, 82, 83, 84, 89, 96, 99, "…", 617, 632, 632, 633, 640], "ζ = 1/2": [53, 53, 67, 67, 69, 69, 73, 73, 78, 78, 85, 85, 101, 101, 104, 104, 112, 112, 115, 115, 116, 116, 130, 130, 131, 131, 135, 135, 139, 139, "…", 582, 582, 599, 599, 615, 615, 632, 632, 637, 637]}, "(0, ζ, 0)": {"ζ = 0": [0, 0, 0, 35, 54, 55, 69, 77, 82, 86, 88, 90, 94, 97, 100, 100, 102, 104, "…", 629, 632, 635, 640, 647], "ζ = 1/4*": [19, 22, 40, 46, 52, 57, 71, 79, 80, 82, 89, 90, 97, 97, 98, 104, "…", 630, 632, 633, 642, 646], "ζ = 1/2": [35, 35, 41, 41, 67, 67, 76, 76, 82, 82, 84, 84, 98, 98, 103, 103, 110, 110, 117, 117, 117, 117, 122, 122, 130, 130, 141, 141, 146, 146, "…", 571, 571, 588, 588, 628, 628, 630, 630, 644, 644]}, "(0, 0, ζ)": {"ζ = 0": [0, 0, 0, 35, 40, 55, 69, 75, 82, 86, 88, 90, 91, 94, 100, 102, 104, "…", 614, 630, 632, 635, 640], "ζ = 1/4*": [20, 26, 38, 45, 47, 61, 65, 70, 77, 82, 84, 88, 89, 98, 102, "…", 610, 630, 632, 635, 639], "ζ = 1/2": [35, 35, 51, 51, 58, 58, 75, 75, 79, 79, 81, 81, 89, 89, 101, 101, 107, 107, 111, 111, 113, 113, 121, 121, 125, 125, 135, 135, 136, 136, "…", 588, 588, 595, 595, 601, 601, 631, 631, 637, 637]}}, "density_of_states": {"bin_width_cm-1": 40, "percent_of_modes": [0, 8, 12, 13, 12, 8, 3, 6, 7, 1, 4, 6, 5, 5, 5, 5, 0]}, "mean_frequency_cm-1": 283, "mean_frequency_by_element_cm-1": {"Sr": 132, "Ga": 224, "N": 426}, "debye_temperature_of_the_mean_frequency_K": 543, "widest_gap_cm-1": 18, "branch_groups": [{"branches": 76, "range_cm-1": [0, 380], "kinetic_energy_percent": {"Sr": 47, "Ga": 28, "N": 24}}, {"branches": 32, "range_cm-1": [398, 647], "kinetic_energy_percent": {"N": 92}}], "zero_point_energy_meV_per_atom": 52.6, "vibrational_free_energy_meV_per_atom": {"50 K": 52, "100 K": 50, "200 K": 37, "298 K": 15, "600 K": -91, "1000 K": -288}, "vibrational_entropy_J_per_K_mol_atoms": {"50 K": 2.3, "100 K": 7.6, "200 K": 17.5, "298 K": 25.1, "600 K": 40.9, "1000 K": 53.2}, "isochoric_heat_capacity_J_per_K_mol_atoms": {"50 K": 4.8, "100 K": 10.8, "200 K": 17.6, "298 K": 20.7, "600 K": 23.7, "1000 K": 24.5}, "isochoric_specific_heat_at_298_K_J_per_g_K": 0.407, "mean_on_site_force_constant_N_per_m": {"Sr": 108, "Ga": 265, "N": 168}, "rms_displacement_along_one_axis_at_298_K_Å": {"Sr": 0.093, "Ga": 0.073, "N": 0.091}, "rms_displacement_along_one_axis_at_0_K_Å": {"Sr": 0.042, "Ga": 0.038, "N": 0.06}, "rms_displacement_by_axis_at_298_K_Å": {"Sr": {"a": 0.087, "b": 0.099, "c": 0.093}, "Ga": {"a": 0.073, "b": 0.067, "c": 0.079}, "N": {"a": 0.094, "b": 0.081, "c": 0.098}}}, "ground_state": {"method": "r²SCAN", "program": "dft", "energy_above_hull_meV_per_atom": 0, "magnetic_order": "none"}, "notes_on_the_results": {"notes": ["The zone's boundary is listed only where a wave doubles the cell. The softest mode there has 67% of its kinetic energy on Sr and 25% on Ga, and moves the atoms mostly along b. Sr moves furthest.", "The remaining notes are on the crystal's structure and ground state.", "Learned potentials relaxed some other structures of this formula and put them higher, and DFT didn't calculate them, so one may still be lower."]}, "run_times": {"this_property": ["r²SCAN single point, 130 runs: from 27 s (36 atoms, 64 k-points) to 2.1 min (72 atoms, 32 k-points) on 16 vCPUs, summing to 3.0 h.", "r²SCAN DFPT permittivity and Born charges with their ground state (36 atoms, 24 k-points, further k-points of its own for the field's response): 1.8 min on 16 vCPUs (AMD EPYC).", "phonopy, phonon spectrum and thermal properties from given force constants (36 atoms): 5 s on 4 vCPUs (AMD EPYC).", "phonopy, phonon density of states from given force constants (36 atoms): 2 s on 4 vCPUs (AMD EPYC).", "phonopy, phonon dispersion from given force constants (36 atoms): 2 s on 4 vCPUs (AMD EPYC).", "Together these used 49 vCPU-hours."]}}